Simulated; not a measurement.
{"formula": "Mg(ClO4)2·2H2O", "space_group": "C2/m", "property": "orbital make-up of the electronic states", "method": {"name": "r²SCAN+rVV10, with Löwdin's projections of the states", "program": "our DFT code", "known_error": "In our tests on 61 crystals, our DFT code and VASP agreed within 0.05 eV on a centre and 1 point on a share nine times in ten, but another choice of orbitals often changes a share by 10 to 60% of itself, and typically moves a centre by 0.1 eV, or by 0.3 for an early metal's d and 0.7 for a metal's p."}, "notes": ["Our DFT code projects the states on free atoms' orbitals, made orthogonal by Löwdin's method, and our own script averages over energy, so counts and shares are approximate.", "A shell's centre is the mean energy of the middle 80% of its filled states, over all its element's atoms, and its marks are the means around their 10% and 90% points. Its count includes its share of the bonds, so a formally empty shell has one too.", "What a shell has below the lowest energy that is counted, as in the 2s bands of N, O and F, is left out, so its count can be short.", "Energies are from the valence-band top, and states are counted down to −12 eV. A shell may have gaps between its marks, so its centre is a mean and needn't be a level. Weight in a distant band can pull a mark far out, and the centre too.", "The shares of the highest filled and the lowest empty state are means over any states that are degenerate with them. Those within 0.3 eV can differ, since a flatter band nearby can outweigh that state.", "The remaining notes are on the crystal's structure and ground state.", "The gap in r²SCAN+rVV10 is typically 20 to 30% too narrow, by our tests."], "caution": "Some of these results are doubtful; see the notes after them.", "values": {"filled_shells": {"H 1s": {"electrons_per_atom": 0.3, "centre_eV": -6.56, "lower_mark_eV": -7.5, "upper_mark_eV": -4.0}, "Cl 3p": {"electrons_per_atom": 1.4, "centre_eV": -7.27, "lower_mark_eV": -7.8, "upper_mark_eV": -5.1}, "O 2p": {"electrons_per_atom": 4.8, "centre_eV": -2.88, "lower_mark_eV": -7.3, "upper_mark_eV": -0.3}}, "shares_within_0.3_eV_of_the_valence_band_top_percent": {"O 2p": 99, "the rest": 1}, "shares_within_0.3_eV_of_the_conduction_band_bottom_percent": {"H 1s": 23, "O 2p": 16, "the rest": 61}, "shares_of_the_highest_filled_state_percent": {"O 2p": 99}, "shares_of_the_lowest_empty_state_percent": {"H 1s": 23, "O 2p": 14, "the rest": 63}}, "structure": {"cell": {"a": 13.952, "b": 5.232, "c": 5.235, "beta": 108.26}, "sites": [["Mg", "2a", 0, 0, 0], ["H", "8j", 0.1539, 0.1484, 0.8249], ["Cl", "4i", 0.3754, 0, 0.6743], ["O", "4i", 0.1207, 0, 0.8675], ["O", "4i", 0.3243, 0, 0.8736], ["O", "4i", 0.3062, 0, 0.4061], ["O", "8j", 0.0598, 0.2756, 0.2922]], "relaxed_in": "r²SCAN+rVV10", "starting_structure": "a measured one from the Crystallography Open Database"}, "ground_state": {"method": "r²SCAN+rVV10", "program": "our DFT code", "energy_above_hull_meV_per_atom": 48, "magnetic_order": "none"}, "notes_on_the_results": {"notes": ["The rest of the states lies in shells that aren't named, such as most elements' outer s, or in no orbital, as between the atoms. At the conduction-band bottom it is so large that the named shells are a poor description. Most metals' empty p shells aren't projected on, so their neighbours' counts and shares take in part of that weight.", "The remaining notes are on the crystal's structure and ground state.", "Its volume ends 6% smaller than in the measured structure from which it began. The calculation leaves out thermal and zero-point expansion."]}, "run_times": {"this_property": ["Our DFT code, r²SCAN+rVV10 single point with density of states (17 atoms, 5×5×5 k-mesh, 1,584-point k-mesh for the density of states): 29 s on 16 vCPUs (AMD EPYC)."]}}